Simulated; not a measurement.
{"formula": "WIr", "space_group": "P4/mmm", "property": "electric field gradients and quadrupole couplings", "method": {"name": "r²SCAN", "program": "dft", "known_error": "These runs use's own PAW data, which differ from the ground state's."}, "notes": ["The gradients are for atoms at rest. Vzz is the tensor's principal value of largest size. A coupling is the size of eQVzz/h, for the isotope's tabulated quadrupole moment Q (Stone, IAEA, INDC(NDS)-0833, 2021).", "Spin–orbit coupling is left out, which can move the gradients at and beside W and Ir. In our tests it moved some heavy elements' by next to nothing, and Bi's in Bi₂Se₃ by over half.", "We haven't compared a gradient at W with measurement, so the known error doesn't cover it."], "caution": "Some of these results are doubtful; see the notes after them.", "values": {"sites": {"W": {"Vzz_1e21_V_per_m2": 6.43, "asymmetry": 0.0}, "Ir": {"Vzz_1e21_V_per_m2": -5.33, "asymmetry": 0.0, "Vzz_axis": "along c", "isotope": "191Ir", "quadrupole_coupling_size_MHz": 105, "highest_NQR_line_MHz": 52.6}}}, "structure": {"cell": {"a": 2.759, "c": 3.909}, "sites": [["W", "1a", 0, 0, 0], ["Ir", "1d", 0.5, 0.5, 0.5]], "relaxed_in": "r²SCAN", "starting_structure": "a calculated one from the Alexandria database"}, "ground_state": {"method": "r²SCAN", "program": "dft", "energy_above_hull_meV_per_atom": 6, "magnetic_order": "none"}, "notes_on_the_results": {"notes": ["At Ir, a coarser mesh of k-points changes the gradient by 7%.", "By Löwdin's projections in the DFT code, Ir's d orbitals hold 7.87 electrons, and dxy + dx²−y² − (dxz + dyz)/2 − dz² is +0.03, with z along the axis of Vzz. These counts move charge from anions to cations, so they compare only between sites with like neighbours, and to about 0.03 electron. A positive imbalance makes Vzz more positive, but uneven p orbitals, which aren't counted, often outweigh it.", "The gradient at Ir is less sure than the known error says.", "At W, a coarser mesh of k-points may change the gradient by up to a quarter, or by 0.04 × 10²¹ V/m² where it is small.", "The remaining notes are on the crystal's structure and ground state.", "The crystal lies 6 meV per atom above another structure of this formula, a measured one (COD 1523681) in space group Pmma."]}, "run_times": {"this_property": ["r²SCAN single point with electric field gradients (2 atoms, 32,000 k-points): 49 s on 4 vCPUs (Intel Xeon).", "r²SCAN single point with electric field gradients on a coarser k-mesh as a check (2 atoms, 12,600 k-points): 38 s on 4 vCPUs (Intel Xeon).", "r²SCAN single point (2 atoms, 6,936 k-points): 9 s on 4 vCPUs (AMD EPYC).", "Together these used 6.4 vCPU-minutes."]}}